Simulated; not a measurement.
{"formula": "KSi2P3", "space_group": "C2/c", "property": "point defect", "of": {"defect": "Ge on P's site", "site": ["P", "8f", 0.1345, 0.1942, 0.3151]}, "method": {"name": "r²SCAN supercell at one k-point, searched from several starting structures in PBEsol, corrected for its size, and set against HSE06's band edges", "program": "VASP 6.6.1, with our DFT code for the band edges and the permittivity, and pydefect 0.10.1 for the correction", "known_error": "Twenty-four acceptors' levels were 0.26 eV from measured ones on average, and mostly too deep; formation energies were 0.5 eV off for Schottky and Frenkel pairs, nearly all in halides, and a like calculation of neutral oxygen vacancies was 0.8 eV off."}, "notes": ["Charges from +1 to −1 were calculated, in a supercell of 96 atoms whose images lie 10.2 Å apart. There, at one mean-value k-point, away from Γ, VASP relaxed ten defect structures with PBEsol, and then, with r²SCAN, the best at each charge that the defect held. A relaxation stops, often at its first step in the second functional, once it is predicted to gain under 4 meV more in the first or 8 meV in the second, and that gain is counted. One that runs out of steps may have up to 50 meV left. The size correction (after Kumagai and Oba) uses a static permittivity of 8.9 to 11.3 by axis. Of three sites it is on the one that is lowest at a charge of −1, by 0.04 and 0.39 eV in PBEsol. Its other charges were started only there, and on another site its levels may differ. Of the six sites that P has, only three were calculated.", "Only the nearest neighbours are listed, so longer bonds may be left out.", "The remaining notes are on the crystal's structure and ground state.", "The gap in r²SCAN is typically 20 to 30% too narrow, by our tests."], "structure": {"cell": {"a": 10.17, "b": 10.169, "c": 21.15, "beta": 96.91}, "sites": [["K", "8f", 0.0791, 0.1877, 0.0678], ["K", "8f", 0.1703, 0.4371, 0.432], ["Si", "4e", 0, 0.0605, 0.25], ["Si", "4e", 0, 0.5643, 0.25], ["Si", "8f", 0.0311, 0.1876, 0.874], ["Si", "8f", 0.2191, 0.4376, 0.6265], ["Si", "8f", 0.2481, 0.1876, 0.75], ["P", "8f", 0.0786, 0.3129, 0.5637], ["P", "8f", 0.1019, 0.4306, 0.185], ["P", "8f", 0.1155, 0.0554, 0.6838], ["P", "8f", 0.1345, 0.1942, 0.3151], ["P", "8f", 0.1487, 0.3197, 0.8162], ["P", "8f", 0.1719, 0.0624, 0.9364]], "relaxed_in": "r²SCAN", "starting_structure": "a measured one from the Crystallography Open Database"}, "values": {"host_band_gap_eV": 1.68, "stable_charges": [1, 0, -1], "transition_levels": [{"charges": "+1/0", "above_valence_band_eV": 0.39, "below_conduction_band_eV": 1.29}, {"charges": "0/-1", "above_valence_band_eV": 0.98, "below_conduction_band_eV": 0.7}], "formation_energy_with_fermi_level_at_valence_band_top_eV": {"+1": 0.79, "0": 1.18, "-1": 2.16}, "formation_energy_with_fermi_level_in_mid_gap_eV": 1.18, "growth_for_these_energies": {"favours_the_defect": "most", "chemical_potentials_from_elements_at_0_K_eV": {"Ge": 0.0, "P": -0.56}, "in_equilibrium_with": ["elemental Ge", "elemental Si", "solid K₂SiP₂ from the Materials Project"]}, "unpaired_electrons": {"+1": 0, "0": 1, "-1": 0}, "capture_of_a_carrier": {"charge_before": -1, "captures": "hole", "zero_phonon_line_eV": 0.98, "relaxation_energy_eV": 0.32, "mean_phonon_energy_meV": 30, "huang_rhys_factor": 11.0, "classical_barrier_to_nonradiative_capture_eV": 0.33, "emission_peak_if_radiative_eV": 0.66, "emission_width_at_300_K_eV": 0.32}}, "ground_state": {"method": "r²SCAN", "program": "our DFT code", "energy_above_hull_meV_per_atom": 0, "magnetic_order": "none"}, "notes_on_the_results": {"notes": ["Aligned by the mean electrostatic potential, HSE06's valence-band top lies 0.31 eV below r²SCAN's, and its conduction-band bottom 0.13 eV above r²SCAN's, whose gap is 1.24 eV with the supercell's settings. Unless it is said below, a deep level stays put while those edges move, so its depth changes by that edge's shift.", "At a charge of −1, it has 3 Si at 2.37 Å and 2 K at 3.32 Å, where P had 3 Si at 2.27 Å and 2 K at 3.48 Å. At a charge of 0, with one unpaired electron and 50% of the atoms' spin on one Ge, it has 3 Si at 2.37 to 2.39 Å, where P had 3 Si at 2.27 Å. At a charge of +1, it has 3 Si at 2.38 to 2.52 Å and 1 P at 2.83 Å, where P had 3 Si at 2.27 Å, and lies 0.3 Å off the site.", "At a charge of −1 the defect can capture a hole from the valence-band top, which frees 0.98 eV. The atoms then move, by 2.9 amu^½ Å in mass-weighted distance, and give 0.32 eV to phonons, so the emission peaks at 0.66 eV. Of that relaxation, 0.04 eV is the correction for the cell's size, mostly for the ions' polarisation beyond it. The motion and its forces are only those within the cell. By the forces that set off that motion, the phonons' mean energy is 30 meV, and so the Huang–Rhys factor is 11. That makes the band 0.23 eV wide at half its height in the cold, and 0.32 eV at 300 K. The two states' parabolas cross 0.33 eV up, which is the classical barrier to capture without light. Any error in HSE06's gap passes into these energies. Stiff modes rule the phonons' mean energy, so the Huang–Rhys factor is a lower bound. In our tests in GaN, this method's emission peaks were 0.15 to 0.9 eV too low."]}, "run_times": {"this_property": ["Our DFT code, r²SCAN single point (48 atoms, 15 k-points): 9 s on 16 vCPUs (AMD EPYC).", "Our DFT code, HSE06 single point with band energies (48 atoms, 9 k-points, bands at 1 k-point): 3.2 min on 32 vCPUs (Intel Xeon).", "Our DFT code, r²SCAN single point with band energies (48 atoms, 18 k-points, bands at 4 k-points): 28 s on 4 vCPUs (Intel Xeon 6975P-C).", "Our DFT code, r²SCAN DFPT Γ-point phonons, permittivity and Born charges with their ground state (48 atoms, 24 k-points, further k-points of its own for the field's response): 5.1 min on 16 vCPUs (AMD EPYC).", "pydefect, finite-size charge corrections, 10 runs: 2 to 3 s each on 4 vCPUs (AMD EPYC), summing to 21 s.", "Its runs, timed or not, include those on the perfect crystal, and any on an element, but not those behind its hull of competing phases."]}}